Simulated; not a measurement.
{"formula": "La2Ru2Ge2C", "space_group": "C2/m", "property": "Mössbauer parameters", "of": {"nucleus": "99Ru"}, "method": {"name": "r²SCAN", "program": "dft", "known_error": "In our tests its isomer shifts missed 11 measured ones by 0.06 mm/s on average, of a range of 1.9."}, "notes": ["The parameters are for atoms at rest. Velocities are for the γ ray of 89.4 keV. The coupling is eQVzz, for the excited level's tabulated quadrupole moment Q of +231 mb (Stone, IAEA, INDC(NDS)-0833, 2021).", "The isomer shift is against Ru metal, from the density at the nucleus by a straight line that is fitted to the measured shifts of 11 sites. Four of those are complex ions, which we calculated in salts of our own choice. We haven't compared this nucleus's calculated couplings with measured ones.", "Where the asymmetry is near 1, the signs and Vzz's axis say little."], "structure": {"cell": {"a": 11.41, "b": 4.207, "c": 7.26, "beta": 127.35}, "sites": [["La", "4i", 0.4427, 0, 0.7015], ["Ru", "4i", 0.1907, 0, 0.0808], ["Ge", "4i", 0.1777, 0, 0.7275], ["C", "2a", 0, 0, 0]], "relaxed_in": "r²SCAN", "starting_structure": "a calculated one, made by putting other elements into a structure from the Materials Project or the Crystallography Open Database and relaxing it with the learned potential PET-OMat"}, "values": {"sites": {"Ru": {"isomer_shift_mm_per_s": -0.18, "quadrupole_coupling_mm_per_s": 0.15, "Vzz_1e21_V_per_m2": 1.98, "asymmetry": 0.96, "Vzz_axis": "at 76° to its shortest bond (to C)"}}}, "ground_state": {"method": "r²SCAN", "program": "dft", "energy_above_hull_meV_per_atom": 0, "magnetic_order": "none"}, "notes_on_the_results": {"notes": ["By Löwdin's projections, Ru's d orbitals hold 7.28 electrons, and dxy + dx²−y² − (dxz + dyz)/2 − dz² is −0.10, with z along the axis of Vzz. These counts move charge from anions to cations, so they compare only between sites with like neighbours, and to about 0.03 electron. A positive imbalance makes Vzz more positive, but uneven p orbitals, which aren't counted, often outweigh it."]}, "run_times": {"this_property": ["r²SCAN single point with electric field gradients, 2 runs (7 atoms): 20 s (1,536 k-points) and 36 s (2,880 k-points) on 16 vCPUs (AMD EPYC).", "r²SCAN single point (7 atoms, 672 k-points): 16 s on 16 vCPUs (AMD EPYC).", "Together these used 19 vCPU-minutes."]}}